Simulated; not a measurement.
{"formula": "Ca5Sn3", "space_group": "I4/mcm", "property": "electric field gradients and quadrupole couplings", "method": {"name": "r²SCAN", "program": "dft", "known_error": "In our tests on 74 crystals, none a known magnet or with a U, 83 quadrupole couplings lay typically 10% from the measured ones, but small ones can be far off, and in four salts with nearly degenerate d orbitals Fe's Mössbauer splittings were mostly 1.6 to 3 times too large."}, "notes": ["The gradients are for atoms at rest. Vzz is the tensor's principal value of largest size. A coupling is the size of eQVzz/h, for the isotope's tabulated quadrupole moment Q (Stone, IAEA, INDC(NDS)-0833, 2021). A site's number counts its element's sites in the structure's order.", "Spin–orbit coupling is left out, which can move the gradients at and beside Sn. In our tests it moved some heavy elements' by next to nothing, and Bi's in Bi₂Se₃ by over half.", "The gradients are those of the magnetic state, whose order, uneven filling of the orbitals or slight distortion can give a site a gradient or an asymmetry that the structure's symmetry forbids. Where it makes a site's atoms differ, the largest is given. An NQR line leaves out the hyperfine field of that order, which would split it."], "caution": "Some of these results are doubtful; see the notes after them.", "values": {"sites": {"Ca1": {"Vzz_1e21_V_per_m2": 3.68, "asymmetry": 0.0, "Vzz_axis": "along c (towards a neighbouring Ca)", "isotope": "43Ca", "quadrupole_coupling_size_MHz": 3.63, "highest_NQR_line_MHz": 0.779}, "Ca2": {"Vzz_1e21_V_per_m2": -0.76, "asymmetry": 0.07, "Vzz_axis": "at right angles to c (towards a neighbouring Sn)", "isotope": "43Ca", "quadrupole_coupling_size_MHz": 0.751, "highest_NQR_line_MHz": 0.161}, "Sn1": {"Vzz_1e21_V_per_m2": 33.0, "asymmetry": 0.0}, "Sn2": {"Vzz_1e21_V_per_m2": 8.91, "asymmetry": 0.16}}}, "structure": {"cell": {"a": 12.541, "c": 6.249}, "sites": [["Ca", "4b", 0, 0.5, 0.25], ["Ca", "16k", 0.0838, 0.2125, 0], ["Sn", "4a", 0, 0, 0.25], ["Sn", "8h", 0.1564, 0.6564, 0]], "relaxed_in": "r²SCAN", "starting_structure": "a calculated one from the Alexandria database"}, "ground_state": {"method": "r²SCAN", "program": "dft", "energy_above_hull_meV_per_atom": 40, "magnetic_order": "ferromagnetic", "kind_of_order_is_decided_in_this_method": false}, "notes_on_the_results": {"notes": ["At Sn1 and Sn2, a coarser mesh of k-points may change the gradient by up to a quarter, or by 0.04 × 10²¹ V/m² where it is small.", "The remaining notes are on the crystal's structure and ground state.", "Another structure of this formula, one from the Materials Project in space group I4/mcm too but with its atoms arranged differently, lies 34 meV per atom below the crystal.", "The magnetic order is undecided, since the lowest states are too close to rank with confidence. DFT often gives a metal weak moments that the real one lacks, so this one's may not be real."]}, "run_times": {"this_property": ["r²SCAN single point with electric field gradients, 2 runs (16 atoms, spin-polarised): 37 s (180 k-points) and 3.0 min (375 k-points) on 16 vCPUs (Intel Xeon)."]}}